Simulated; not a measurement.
{"formula": "C8H10N4O2", "space_group": "P2_1/c", "property": "spin–orbit splittings at the band edges", "method": {"name": "r²SCAN with spin–orbit coupling", "program": "dft", "known_error": "In our tests on 11 semiconductors with no atom heavier than tellurium, r²SCAN's split-off energies were typically 5% under the measured ones (in Carrier and Wei, arXiv:cond-mat/0403409), while its gaps are usually too narrow, and its spin splittings have had only one test against measurement (Sakano et al., arXiv:1205.3005)."}, "notes": ["The bands, and so the gap, were made self-consistent with spin–orbit coupling, with no atom moved.", "The crystal has an inversion, which with time reversal keeps every level twofold, so no band's spins are split.", "Coordinates of k are in the reciprocal axes of the conventional cell.", "The remaining notes are on the crystal's structure and ground state.", "In a crystal of molecules, the gap in r²SCAN+rVV10 was typically 35 to 45% narrower than by G₀W₀ in our tests."], "values": {"r²SCAN_gap_without_the_coupling_eV": 2.56, "r²SCAN_gap_with_the_coupling_eV": 2.56, "valence_top_at": "near k = (0, 0.42, 0)", "conduction_bottom_at": "near k = (0.5, 0.46, 0)", "valence_spin_splitting_meV": 0, "valence_spin_splitting_coefficient_α_eV_Å": 0, "conduction_spin_splitting_meV": 0, "conduction_spin_splitting_coefficient_α_eV_Å": 0}, "structure": {"cell": {"a": 8.345, "b": 4.943, "c": 10.39, "beta": 109.51}, "sites": [["C", "4e", 0.0158, 0.1645, 0.3969], ["C", "4e", 0.1188, 0.7013, 0.0552], ["C", "4e", 0.1367, 0.5379, 0.9513], ["C", "4e", 0.2789, 0.5787, 0.8992], ["H", "4e", 0.0244, 0.2933, 0.315], ["H", "4e", 0.2103, 0.6415, 0.6003], ["H", "4e", 0.2799, 0.194, 0.8313], ["H", "4e", 0.423, 0.0932, 0.2999], ["H", "4e", 0.4305, 0.0458, 0.0681], ["O", "4e", 0.495, 0.6849, 0.3729], ["N", "4e", 0.3121, 0.1128, 0.3186], ["N", "4e", 0.3611, 0.6932, 0.4283]], "relaxed_in": "r²SCAN+rVV10", "starting_structure": "a measured one from the Crystallography Open Database"}, "ground_state": {"method": "r²SCAN+rVV10", "program": "dft", "energy_above_hull_meV_per_atom": 283, "magnetic_order": "none"}, "notes_on_the_results": {"notes": ["Without the coupling, neither edge is a threefold level that lies clear of the other bands, so no split-off energy is given.", "The remaining notes are on the crystal's structure and ground state.", "Its volume ends 6% smaller than in the measured structure from which it began. The calculation leaves out thermal and zero-point expansion."]}, "run_times": {"this_property": ["r²SCAN single point, 2 runs (48 atoms): 7 s (32 k-points) and 10 s (96 k-points) on 16 vCPUs (AMD EPYC).", "r²SCAN single point with band energies, 3 runs (48 atoms, 32 k-points): from 9 s (bands at 34 k-points) to 15 s (bands at 79 k-points) on 16 vCPUs, summing to 38 s.", "r²SCAN+SOC single point with band energies (48 atoms, 32 k-points, with a search for the band edges over many further k-points): 32 s on 16 vCPUs (Intel Xeon).", "Together these used 23 vCPU-minutes."]}}